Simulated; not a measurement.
{"formula": "Nb3O7F", "space_group": "Cmmm", "property": "electric field gradients and quadrupole couplings", "method": {"name": "r²SCAN", "program": "dft", "known_error": "In our tests on 74 crystals, 83 quadrupole couplings of various elements lay typically 10% from the measured ones, and within 25% four times in five, though small ones can be far off."}, "notes": ["The gradients are for atoms at rest. Vzz is the tensor's principal value of largest size. A coupling is the size of eQVzz/h, for the isotope's tabulated quadrupole moment Q (Stone, IAEA, INDC(NDS)-0833, 2021). A site's number counts its element's sites in the structure's order.", "The remaining notes are on the crystal's structure and ground state.", "The gap in r²SCAN is typically 20 to 30% too narrow, by our tests."], "caution": "Some of these results are doubtful; see the notes after them.", "values": {"sites": {"Nb1": {"Vzz_1e21_V_per_m2": 17.9, "asymmetry": 0.7, "Vzz_axis": "along a", "isotope": "93Nb", "quadrupole_coupling_size_MHz": 138, "highest_NQR_line_MHz": 22.1}, "Nb2": {"Vzz_1e21_V_per_m2": -15.7, "asymmetry": 0.82, "Vzz_axis": "along c (towards a neighbouring O)", "isotope": "93Nb", "quadrupole_coupling_size_MHz": 122, "highest_NQR_line_MHz": 19.1}, "O1": {"Vzz_1e21_V_per_m2": 1.56, "asymmetry": 0.48, "isotope": "17O", "quadrupole_coupling_size_MHz": 0.965, "highest_NQR_line_MHz": 0.278}, "O2": {"Vzz_1e21_V_per_m2": -0.59, "asymmetry": 0.48, "isotope": "17O", "quadrupole_coupling_size_MHz": 0.367, "highest_NQR_line_MHz": 0.106}, "O3": {"Vzz_1e21_V_per_m2": -4.19, "asymmetry": 0.73, "isotope": "17O", "quadrupole_coupling_size_MHz": 2.59, "highest_NQR_line_MHz": 0.717}, "F": {"Vzz_1e21_V_per_m2": 13.7, "asymmetry": 0.08}}}, "structure": {"cell": {"a": 6.457, "b": 10.72, "c": 3.84}, "sites": [["Nb", "2a", 0, 0, 0], ["Nb", "4i", 0, 0.3017, 0], ["O", "2d", 0, 0, 0.5], ["O", "4j", 0, 0.315, 0.5], ["O", "8p", 0.1911, 0.1462, 0], ["F", "2b", 0.5, 0, 0]], "relaxed_in": "r²SCAN", "starting_structure": "a calculated one from the Materials Project"}, "ground_state": {"method": "r²SCAN", "program": "dft", "energy_above_hull_meV_per_atom": 16, "magnetic_order": "none"}, "notes_on_the_results": {"notes": ["By Löwdin's projections, Nb1's d orbitals hold 2.92 electrons, and dxy + dx²−y² − (dxz + dyz)/2 − dz² is +0.17, with z along the axis of Vzz; Nb2's d orbitals hold 2.91 electrons, and dxy + dx²−y² − (dxz + dyz)/2 − dz² is −0.14, with z along the axis of Vzz. These counts move charge from anions to cations, so they compare only between sites with like neighbours, and to about 0.03 electron. A positive imbalance makes Vzz more positive, but uneven p orbitals, which aren't counted, often outweigh it.", "Where the asymmetry is near 1, Vzz's sign and axis say little.", "The remaining notes are on the crystal's structure and ground state.", "Another structure of this formula, one built by analogy with a form of Np₃O₇F, in space group Cm, lies 15 meV per atom below the crystal."]}, "run_times": {"this_property": ["r²SCAN single point with electric field gradients (11 atoms, 288 k-points): 15 s on 4 vCPUs (AMD EPYC).", "r²SCAN single point (11 atoms, 288 k-points): 19 s on 4 vCPUs (AMD EPYC).", "Together these used 2.3 vCPU-minutes."]}}